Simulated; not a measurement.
{"formula": "NiIr", "space_group": "R-3m", "property": "relaxed structure and formation energy", "method": {"name": "r²SCAN", "program": "our DFT code", "known_error": "On magnetic metals in our tests, it missed measured formation enthalpies by 0.08 eV per atom and volumes by 2% on average. Its competing phases and elements may have used one too. Put on one zero, their energies agreed within 0.13 meV per atom in nine of ten, but about one magnetic run in fifty ended in another state."}, "notes": ["A learned potential took the relaxation's first steps, and DFT finished it. No distortion of lower symmetry was looked for, except any that an order of spins or orbitals brings, so the crystal may be unstable against one.", "The values with spin–orbit coupling rest on a further run, with no atom moved and the spins started along c. All the others leave it out. In our tests on six compounds, our DFT code and VASP differed by 0.01 eV per atom on average in the coupling's effect on the formation energy.", "The hull is built from a list of measured and predicted phases of these elements, in the same method. Most of those were relaxed by a learned potential and then loosely by DFT, which in a few left the potential's cell as it was.", "In our tests the cohesive energies of 22 transition metals missed by 0.4 eV per atom on average, and a compound carries its elements' errors in proportion.", "The states at the Fermi level are averaged over about 0.1 eV.", "The formation energy is relative to ferromagnetic fcc Ni and fcc Ir.", "The relaxed crystal is itself among the listed phases, one from the Materials Project.", "r²SCAN can give a metal moments that are too large, or that the real one lacks, and can choose the wrong order."], "caution": "Some of these results are doubtful; see the notes after them.", "structure": {"cell": {"a": 2.651, "c": 12.544}, "sites": [["Ni", "3a", 0, 0, 0], ["Ir", "3b", 0, 0, 0.5]], "relaxed_in": "r²SCAN", "before_relaxation": {"source": "a calculated one from the Materials Project", "space_group": "R-3m", "cell": {"a": 2.662, "c": 12.338}, "sites": [["Ni", "3a", 0, 0, 0], ["Ir", "3b", 0, 0, 0.5]]}}, "values": {"formation_energy_eV_per_atom": 0.021, "energy_above_hull_meV_per_atom": 42, "cohesive_energy_eV_per_atom": 5.87, "band_gap_eV": 0.0, "states_at_fermi_level_per_eV_per_atom": 1.08, "unenhanced_sommerfeld_coefficient_mJ_per_K2_per_mol_of_atoms": 2.55, "density_g_per_cm3": 16.37, "volume_Å3_per_atom": 12.73, "magnetic_order": "ferromagnetic", "kind_of_order_is_decided_in_this_method": false, "net_moment_μB_per_formula_unit": 1.28, "formation_energy_with_spin_orbit_eV_per_atom": 0.007, "band_gap_with_spin_orbit_eV": 0.0, "states_at_fermi_level_with_spin_orbit_per_eV_per_atom": 1.22, "dimensions_of_bonding": 3, "is_polar": false, "nearest_neighbours_Å": {"Ni–Ir": 2.59}, "neighbours": {"Ni": "6 Ir at 2.59 Å and 6 Ni at 2.65 Å [cuboctahedron]", "Ir": "6 Ni at 2.59 Å and 6 Ir at 2.65 Å [cuboctahedron]"}, "lowest_mixture_of_other_formulas": [{"formula": "NiIr2", "space_group": "Immm", "share_of_atoms": 0.75, "formation_energy_eV_per_atom": -0.007, "structure_is_from": "Alexandria"}, {"formula": "Ni", "share_of_atoms": 0.25}], "energy_above_that_mixture_meV_per_atom": 26}, "notes_on_the_results": {"notes": ["The crystal lies 42 meV per atom above another structure of this formula, one from Alexandria in space group I4_1/amd. That structure has a formation energy of −0.021 eV per atom and 12.4 Å³ per atom, and is listed with 4 atoms in its primitive cell. On its own mesh of k-points, that structure's gap is zero in r²SCAN.", "The magnetic order is undecided, since the lowest states are too close to rank with confidence."]}, "run_times": {"relaxation_and_ground_state": ["Our DFT code, r²SCAN single point, 13 runs: from 4 s (2 atoms, 432 k-points, spin-polarised) to 76 s (8 atoms, 2,744 k-points, spin-polarised) on 4 vCPUs, summing to 5.5 min.", "Our DFT code, r²SCAN relaxation, 8 runs (spin-polarised): from 14 s (4 atoms, 784 k-points, 5 steps) to 1.8 min (8 atoms, 392 k-points, 6 steps) on 4 vCPUs, summing to 6.9 min.", "Our DFT code, r²SCAN relaxation, 2 runs (spin-polarised): 53 s (4 atoms, 5,488 k-points, 5 steps) and 79 s (8 atoms, 2,744 k-points, 4 steps) on 16 vCPUs (Intel Xeon).", "Our DFT code, r²SCAN relaxation (8 atoms, 2,744 k-points, spin-polarised, 4 steps): 6 s on one H100 GPU.", "Our DFT code, r²SCAN single point (2 atoms, 2,048 k-points, spin-polarised, light settings): 5 s on 4 vCPUs (AMD EPYC 9R45).", "Our DFT code, r²SCAN single point with band energies (2 atoms, 10,976 k-points, bands at 836 k-points, spin-polarised): 72 s on 4 vCPUs (Intel Xeon).", "Our DFT code, r²SCAN single point with density of states (2 atoms, 5,324 k-points, spin-polarised): 28 s on 4 vCPUs (Intel Xeon Platinum 8124M).", "Our DFT code, r²SCAN+SOC single point with density of states (2 atoms, 5,324 k-points): 2.1 min on 4 vCPUs (Intel Xeon 6975P-C).", "Together these used 1.7 vCPU-hours and 6 s of an H100."]}}